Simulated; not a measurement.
{"formula": "CsNpNbO6", "space_group": "Imma", "property": "band gap", "method": {"name": "HSE06, without phonons or spin–orbit coupling", "program": "dft", "known_error": "We have no test on such magnets, and in our tests on four magnetic dioxides of actinides HSE06 missed the measured gap by 0.3 eV on average."}, "notes": ["Whether the gap is direct is judged in the zone of the magnetic cell, which is twice as large as the crystal's primitive cell and folds its bands.", "Spin–orbit coupling, which is left out, splits a partly filled f shell, and may change this gap markedly.", "The remaining notes are on the crystal's structure and ground state.", "A partly filled 5f shell has several states in r²SCAN, and a calculation can end in one that is up to 0.1 eV per atom above the lowest, with another gap and another ranking of the magnetic orders.", "The ground state's moments on neptunium are the spins alone, without the orbital moments that spin–orbit coupling brings. The real moments on neptunium, and their order, may be quite different, or they may vanish.", "r²SCAN puts the filled 5f levels of neptunium too high and the empty ones too low, so the real gap may be much wider than r²SCAN's, as it was by 1.5 to 2 eV in our tests of three dioxides.", "r²SCAN can choose the wrong magnetic order, or give one to a crystal that really has none."], "caution": "The crystal's structure or ground state is in some doubt; see the notes after the results.", "values": {"band_gap_eV": 3.24, "gap_type": "indirect, but nearly direct", "least_direct_gap_eV": 3.25, "band_gap_with_spin_orbit_eV": null}, "structure": {"cell": {"a": 7.434, "b": 7.784, "c": 10.714}, "sites": [["Cs", "4e", 0, 0.25, 0.6166], ["Np", "4a", 0, 0, 0], ["Nb", "4c", 0.25, 0.25, 0.25], ["O", "4e", 0, 0.25, 0.3057], ["O", "4e", 0, 0.25, 0.9264], ["O", "16j", 0.1938, 0.067, 0.1254]], "relaxed_in": "r²SCAN", "starting_structure": "a calculated one from the Alexandria database"}, "ground_state": {"method": "r²SCAN", "program": "dft", "energy_above_hull_meV_per_atom": 0, "band_gap_eV": 1.83, "band_gap_with_spin_orbit_eV": 1.57, "magnetic_order": "antiferromagnetic"}, "notes_on_the_results": {"notes": ["HSE06 with spin–orbit coupling isn't set up here for magnets. The change that the coupling makes in r²SCAN would leave a gap of 2.98 eV, but what it does to this partly filled shell there needn't hold in HSE06.", "The remaining notes are on the crystal's structure and ground state.", "The ground state's band edges weren't searched for again with spin–orbit coupling, so its gap with that may be too wide."]}, "run_times": {"this_property": ["HSE06 single point with band energies, 2 runs (36 atoms, 18 k-points, bands at 8 k-points, spin-polarised): 18 min each on 32 vCPUs (Intel Xeon).", "PBEsol+U single point, 2 runs (36 atoms, 4 k-points, spin-polarised): 34 to 52 s each on 4 vCPUs (Intel Xeon).", "PBEsol+U search for the lowest filling of the orbitals (36 atoms, 4 k-points, spin-polarised, light settings): 2.0 min on 4 vCPUs (Intel Xeon).", "Together these used 19 vCPU-hours."]}}